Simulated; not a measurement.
{"formula": "FeP3", "space_group": "P-1", "property": "refractive index and optical absorption", "method": {"name": "r²SCAN by independent particles, moved to HSE06's gap, without excitons, local fields, phonons or spin–orbit coupling", "program": "dft"}, "notes": ["The onsets share the error of HSE06's gap. In our tests on eight compounds of Cr, Fe, Co or Ni without moments, HSE06's gap was always wider than the measured one, by 0.5 to 2.3 eV, about as much as it lay above plain r²SCAN's.", "The remaining notes are on the crystal's structure and ground state.", "r²SCAN puts the magnetic metals Cr, Fe and Co too low in energy beside many of their compounds, so one that has been made can seem unstable, most of all where that element is among its competing phases."], "caution": "Some of these results are doubtful; see the notes after them.", "values": {"refractive_index_at_long_wavelengths": 3.73, "electronic_permittivity": 13.9, "refractive_index_at_589_nm": 4.3, "refractive_index_at_589_nm_by_polarisation": {"at 33° from a": 4.11, "at 18° from c": 4.38, "at 37° from b": 4.41}, "birefringence_at_long_wavelengths": 0.125, "birefringence_at_589_nm": 0.296, "abbe_number": null, "onset_of_direct_absorption_at_1_per_μm_eV": 2.17, "onset_above_band_gap_eV": 0.32, "onset_of_direct_absorption_at_10_per_μm_eV": 2.49, "direct_absorption_at_589_nm_per_μm": 0.22, "efficiency_of_an_ideal_solar_cell_0.5_μm_thick_by_direct_absorption_percent": 16.6}, "structure": {"cell": {"a": 5.659, "b": 5.735, "c": 7.854, "alpha": 111.43, "beta": 97.2, "gamma": 106.74}, "sites": [["Fe", "2i", 0.2236, 0.0878, 0.4576], ["Fe", "2i", 0.2737, 0.803, 0.8716], ["P", "2i", 0.1482, 0.3711, 0.1554], ["P", "2i", 0.1708, 0.0615, 0.7262], ["P", "2i", 0.1893, 0.5059, 0.5648], ["P", "2i", 0.3027, 0.4795, 0.9427], ["P", "2i", 0.3312, 0.0897, 0.1783], ["P", "2i", 0.3539, 0.7395, 0.4163]], "relaxed_in": "r²SCAN", "starting_structure": "a guess, made by putting other elements into another crystal's structure, and relaxing or resizing it with learned potentials"}, "ground_state": {"method": "r²SCAN", "program": "dft", "energy_above_hull_meV_per_atom": 28, "magnetic_order": "none"}, "notes_on_the_results": {"notes": ["The shift to HSE06's gap, of 1.05 eV, is probably set by d or f levels. It would then be false for the other transitions, and this spectrum far from the real one.", "Every transition is moved up by 1.05 eV, which makes the least direct gap 1.99 eV, as in HSE06. The band gap in HSE06 is 1.85 eV, and without phonons nothing is absorbed between the two.", "The transition across r²SCAN's least direct gap, at Γ, is weak: its Kane energy 2|p|²/m is 0.02 eV, as a mean over polarisations. The first transition at that point whose mean Kane energy is 1 eV or more lies 2.51 eV higher.", "Some polarisation reaches 1 per μm at 2.16 eV, and at 2.27 eV all of them do, a spread of 0.11 eV. The first polarisation lies at 44° from b and the last at 39° from a, 73° apart.", "Up to 9 eV, the mean ε₂, smoothed, has a peak of 23 at 5.2 eV.", "Light of 589 nm lies above the direct gap, so the index there is the real part of a complex one, which we haven't tested and which can change fast with the wavelength. The mean index rises by 0.4186 from 656 to 486 nm, for an Abbe number of 7.9, which doesn't count, since the crystal absorbs at or near those wavelengths.", "Sunlight (AM1.5G) offers 18.2 mA/cm² above the band gap of 1.85 eV, of which a film 500 nm thick on a mirror, with no reflection at its front, absorbs 11.7 by direct transitions. With only the radiative loss of a perfect absorber with that gap, a film's efficiency would be 16.6%. That is as uncertain as the absorption near the edge.", "The shift exceeds the gap that it corrects, so the strength of the absorption near the edge is uncertain.", "If this gap lies between the filled and the empty d levels of Fe, HSE06 may overstate it, since in pyrite it sets such levels over 1 eV farther apart than GW does (Zhang and Jiang, 2021, Front. Chem. 9, 747972). The onsets would then be too high, and the index too low.", "The remaining notes are on the crystal's structure and ground state.", "At its size, the gap in r²SCAN is typically 20 to 40% too narrow, by our tests, and can be under half the real one."], "on_the_method": {"known_error": "In our test on pyrite, in which so large a shift was set by d levels, this method put the edge of absorption over 1 eV too high."}}, "run_times": {"this_property": ["HSE06 single point with band energies (16 atoms, 75 k-points, bands at 10 k-points): 45 s on 16 vCPUs (AMD EPYC).", "r²SCAN single point with independent-particle optics, 2 runs (16 atoms, 168 k-points): 16 s (1 k-point for the optics, 41 empty bands) and 5.9 min (68 empty bands) on 16 vCPUs (AMD EPYC).", "Together these used 1.8 vCPU-hours."]}}